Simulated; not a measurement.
{"film": "amorphous In–Ga oxide (In:Ga = 3:1)", "defect": "one added H", "method": "Plane-wave PAW DFT in VASP 6.6.1, with the potentials In_d, Ga_d_GW, Zn, O and H, at 450 eV, in a periodic amorphous cell of about 72 metal atoms, made self-consistent at the one k-point (¼, ¼, ¼). Each run begins with a rough one in PBEsol, which in a charged cell gives a BRMIX warning, as it starts from neutral atoms. Every run is a single point at a structure that r²SCAN relaxed in our DFT code, in a cell that a learned potential had quenched. A defect's structure is a minimum from a search about one site. It needn't be the lowest there, nor its charge the stable one. The cell has one defect for about 100 O, and a uniform background cancels any charge. Its O are matched to the perfect film's by the least movement, which also names any vacant site, and a distance from the defect is from the nearest of that site and its H. r²SCAN and LAK are meta-GGAs, and HSE06 is a screened hybrid. A quadrupole coupling, as NMR sees it, is C_Q = eQV_zz/h, where V_zz is the largest principal value in size of the electric field gradient at the nucleus, with the atoms at rest and no spin. η is that tensor's asymmetry, from 0 to 1, and near 1 the sign of C_Q means little. Q is 2.85783 for ²H, −25.58 for ¹⁷O, 772 for ¹¹⁵In, 107 for ⁷¹Ga and 122 for ⁶⁷Zn, in mb (Pyykkö, Mol. Phys. 116, 1328, 2018), the last good to 8%. The cores are frozen, so their polarisation is left out. The atoms described are any H, any hydroxyl's O, the nearest metal to any H on metal and, where electrons are trapped, the nearby metal or pair of metals whose spheres gain most s electrons in r²SCAN. Beside an H, those must also match the metals that hold the electrons in our DFT code. If that leaves no O or no metal, the most changed one is added, which is that within 4 Å whose 1s level the defect moves most, up or down. In, Ga and Zn count as bonded to O within 2.65, 2.35 and 2.5 Å, and to H within 2.45, 2.2 and 2.25, and H to O within 1.3.", "film's_making": "The film is modelled by 8 cubic, periodic and stoichiometric cells of 180 atoms, with no surface and no hydrogen of their own. A learned potential cooled each from a melt, at 10 K/ps from 1,900 to 700 K, at no pressure. r²SCAN relaxed the cells to zero pressure, though a cube keeps a shear stress of about 1 GPa, and aged them: it put a vacancy (neutral, and +2) or a proton at each O, or a hydride beside each metal atom, relaxed, undid that and relaxed again, and kept any form that was over 0.04 eV lower with no O–O or metal–metal bond. A wider search can still find lower ones. A sputtered or ALD film isn't made so, and its structure may differ.", "known_errors": "Against PySCF's r²SCAN with all electrons in 11 small molecules, the gradients at In, Ga and Zn were on average 10 to 12% too small with the usual potentials, and 2 to 4% with semicore ones, which free the next s and p shells. With either they were about 4% too small at O, and 3% too large at H. In four cells of amorphous InGaZnO₄, semicore potentials raised In's by 10%, Ga's by 9% and Zn's by 4%. No value here is corrected for that. In five defects' cells with the usual potentials, a cutoff of 600 eV or four k-points moved an element's in r²SCAN by under 1% on average. No larger cell was tried, and no second code has repeated a film.", "lab_check": "Against seven measured couplings of Zn, Ga and O in crystalline oxides and hydroxides, r²SCAN's median miss was 20%, which misses our bar of 15%, LAK's 20% and HSE06's 18%. r²SCAN's were 20 to 26% too small at three Ga, 43% at the one Zn, and up to 17% too large at three O. With semicore potentials, which we tried afterwards, its median miss was 18%. We found none at In or H, or in a film.", "series": "Quadrupole couplings: added H atoms in amorphous In–Ga oxide (In:Ga = 3:1)", "cell": {"name": "cell 1, site 102", "atoms_with_no_defect": "In54 Ga18 O108", "side_Å": 13.27, "film's_density_g/cm³": 6.51}, "charge": "−1", "hydrogen_is": "a hydroxyl", "atoms_within_4_Å_of_the_defect_or_described_below,_by_their_numbers_in_this_cell,_xyz_in_Å": "H 180: 0.00 0.00 0.00; O 73: -0.16 -0.71 -0.66; O 166: 1.30 1.44 0.64; O 130: -1.68 0.95 1.45; In 32: 1.81 -1.48 -1.12; In 53: -0.77 -2.48 0.71; In 1: -1.30 0.37 -2.43; In 50: 0.11 1.56 2.40; O 169: -0.72 -1.40 2.41; O 81: 2.83 -1.05 0.68; In 5: 0.90 2.91 -0.74; O 85: -0.71 2.36 -2.05; Ga 67: -2.40 2.19 0.23; O 107: -3.00 0.84 -1.06; O 102: 1.23 -3.19 0.31; O 116: -2.85 -2.03 0.36; O 138: 0.41 -0.42 -3.50; In 16: 3.33 1.00 0.96; O 84: -1.00 3.52 0.30; In 43: -2.50 -0.36 2.92; O 144: 1.05 0.30 3.73; O 132: 3.21 -0.39 -2.18; O 94: 2.16 2.30 -2.35; O 137: -2.21 -1.73 -2.81; In 44: -0.93 4.20 2.39", "about_this_form": ["In r²SCAN this form's highest filled level lies over the conduction edge or within 0.3 eV of it, so in a larger cell the band may take its electrons.", "Its H is bonded as at charge +1, and metals nearby trap the two further electrons. Except in Ga-rich films with no In, such forms nearly always lie over their site's form at +1 in HSE06, even with the Fermi level at the conduction edge."], "nuclei": [{"nucleus": "²H of atom 180", "is": "a hydroxyl's H", "neighbours_(and_how_many_O_each_metal_has)": "nearest O at 0.978 and 2.04 Å; its O has In at 2.17 Å (5 O), In at 2.32 Å (6 O), In at 2.37 Å (6 O)", "C_Q_MHz": {"r²SCAN": 0.261, "LAK": 0.261, "HSE06": 0.262}, "η": {"r²SCAN": 0.06, "LAK": 0.06, "HSE06": 0.06}}, {"nucleus": "¹⁷O of atom 73", "is": "a hydroxyl's O", "neighbours_(and_how_many_O_each_metal_has)": "In at 2.17 Å (5 O), In at 2.32 Å (6 O), In at 2.37 Å (6 O); H at 0.978 Å", "from_the_defect_Å": 0.98, "in_the_perfect_film": "In at 2.12 Å (6 O), In at 2.23 Å (6 O), In at 2.25 Å (5 O), In at 2.26 Å (6 O)", "moved_from_there_Å": 0.31, "in_the_perfect_film_in_r²SCAN": {"C_Q_MHz": 0.91, "η": 0.54}, "C_Q_MHz": {"r²SCAN": -4.9, "LAK": -5.2, "HSE06": -4.85}, "η": {"r²SCAN": 0.3, "LAK": 0.26, "HSE06": 0.32}}, {"nucleus": "¹¹⁵In of atom 50", "is": "a metal with a share of the trapped electrons", "neighbours": "O at 2.05, 2.12 and 2.13 Å; nearest metal In at 2.84 Å", "from_the_defect_Å": 2.87, "in_the_perfect_film": "O at 2.04, 2.10, 2.12, 2.16 and 2.25 Å; nearest metal In at 3.23 Å", "moved_from_there_Å": 1.43, "s_electrons_gained_in_r²SCAN": 0.14, "in_the_perfect_film_in_r²SCAN": {"C_Q_MHz": 222, "η": 0.97}, "C_Q_MHz": {"r²SCAN": 190, "LAK": 196, "HSE06": 200}, "η": {"r²SCAN": 0.96, "LAK": 0.88, "HSE06": 0.95}}, {"nucleus": "¹¹⁵In of atom 44", "is": "a metal with a share of the trapped electrons", "neighbours": "O at 2.12, 2.12, 2.20 and 2.30 Å; nearest metal In at 2.84 Å", "from_the_defect_Å": 4.92, "in_the_perfect_film": "O at 2.06, 2.08, 2.12 and 2.13 Å; nearest metal Ga at 3.10 Å", "moved_from_there_Å": 0.18, "s_electrons_gained_in_r²SCAN": 0.1, "in_the_perfect_film_in_r²SCAN": {"C_Q_MHz": -185, "η": 0.73}, "C_Q_MHz": {"r²SCAN": -189, "LAK": -203, "HSE06": -210}, "η": {"r²SCAN": 0.16, "LAK": 0.15, "HSE06": 0.14}}], "other_atoms_within_4_Å": {"columns": "the atom (and its neighbours), its distance from the defect in Å, C_Q in MHz in the perfect film in r²SCAN, the same here in r²SCAN, LAK and HSE06, and η here in r²SCAN", "rows": ["O 166 (In3) 2.04 5.36 3.77 3.46 4.04 0.29", "O 130 (In2Ga) 2.41 2.94 5.13 4.81 5.40 0.53", "In 32 (5 O, was 6 O) 2.60 289 309 305 324 0.43", "In 53 (6 O) 2.69 173 -229 -228 -243 0.97", "In 1 (6 O) 2.78 -140 128 128 137 0.98", "O 169 (In3, was In4) 2.87 -1.27 4.77 4.39 5.05 0.29", "O 81 (In2Ga) 3.09 4.27 4.56 4.32 4.70 0.22", "In 5 (5 O) 3.13 -171 74 71 76 0.80", "O 85 (In3) 3.21 5.18 5.20 4.90 5.46 0.59", "Ga 67 (5 O) 3.25 -9.5 6.7 6.8 6.9 0.34", "O 107 (In3Ga) 3.29 2.92 1.76 1.66 1.80 0.47", "O 102 (In2Ga2) 3.43 3.11 2.96 2.87 3.01 0.77", "O 116 (In4) 3.51 -2.06 -2.09 -1.92 -2.20 0.97", "O 138 (In3, was In4) 3.55 3.94 4.67 4.35 4.91 0.65", "In 16 (5 O) 3.61 -231 239 234 249 0.95", "O 84 (In3Ga) 3.67 4.30 3.45 3.29 3.52 0.39", "In 43 (6 O) 3.86 166 216 214 229 0.14", "O 144 (In2Ga) 3.88 -4.32 5.55 5.07 5.78 0.65", "O 132 (In2Ga) 3.90 5.21 5.44 5.02 5.72 0.32", "O 94 (In4) 3.93 -1.87 -1.86 1.71 -1.96 0.98", "O 137 (In4) 3.97 -1.77 -1.94 -1.77 -2.06 0.77"]}, "run_times": ["r²SCAN ground state, with core levels and field gradients, in VASP, 2 runs (180 to 181 atoms): 640 to 932 s each on 16 vCPUs (AMD EPYC, Intel Xeon).", "LAK ground state, with core levels and field gradients, in VASP (181 atoms): 1,296 s on 16 vCPUs (AMD EPYC).", "HSE06 ground state, with core levels and field gradients, in VASP (181 atoms): 3,243 s on 16 vCPUs (Intel Xeon)."]}